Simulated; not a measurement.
{"material": "amorphous SiO₂/largely crystalline HfO₂ with an oxide layer of 75% Ga and 25% Tl", "family": "dipole layers between amorphous silica and largely crystalline hafnia", "design": {"dopant": "Tl", "codopant": "Ga", "share": 75}, "added_cations_1e14_per_cm2": {"Ga": 5.44, "Tl": 1.81}, "method": "Learned potentials made this structure. NEP89 quenched the two films, and PET-MAD relaxed them, and then, with every mass set to 25 u, melted the middle of the stack at 5000 K, held it at 3200 K for 4.5 ps, cooled it to 1400 K in 9 ps and then to 100 K, and relaxed it. r²SCAN at 500 eV (PAW, Γ point, dipole correction) then relaxed it for up to 12 steps, towards 0.12 eV/Å. Atoms tagged 0 stayed where the potentials put them, and those tagged 2 moved as one body. The undoped stacks' and crystalline oxides' values were calculated beforehand in the DFT code, with the same PAW files. A threshold shift is the vacuum step of a blank, which is the same stack with a layer of HfO₂, less this stack's.", "check_against_measurements": "This method missed its check: for six elements, differences between mean shifts were 0.32 V off, where 0.25 was allowed and predicting no change gives 0.44. That supports a large change's direction, and not its size. The other quantities are unchecked. No measured shift was compared for Ga. No measured shift was compared for Tl.", "limits": "There is no silicon channel, gate metal or fixed charge, and the layer was put at the interface by hand. The potentials have no explicit long-range electrostatics. PET-MAD's energies favour large dipoles more than r²SCAN's do, so it probably exaggerates differences between layers. The slab's free faces can set its gap. The melt's height is fixed by an assumed volume for each oxide, which the added thickness mostly repeats.", "note": "This is one small glass. Its step scatters from glass to glass by 0.6 to 1.2 V, depending on the layer, so only the mean of many is a prediction. A state's shares are as the DFT code divides it among the atoms, and another division would give other shares.", "zero_of_the_shifts": "The blank only adds HfO₂ to HfO₂, which should shift nothing, yet its vacuum step lies 0.26 ± 0.05 V from that of the stack with no layer, for an unknown cause. So the zero of these shifts is unsure by about that much, and those from the blank were mostly more negative than the measured ones.", "threshold_shift_of_all_cells_V": {"mean": -0.435, "standard_error": 0.077, "cells": 125, "mean_from_the_stack_with_no_layer": -0.174}, "left_out_of_the_mean_because": "the gap was under 0.2 eV", "r2SCAN": {"vacuum_step_hafnia_less_silica_eV": -3.491, "slab_gap_eV": 0.033, "highest_filled_state_shares": {"O": 0.96, "Si": 0.04, "Hf": 0.0, "Ga": 0.0, "Tl": 0.0}, "lowest_empty_state_shares": {"O": 0.42, "Si": 0.02, "Hf": 0.42, "Ga": 0.03, "Tl": 0.12}, "threshold_shift_V": 2.475, "largest_force_left_eV_per_angstrom": 0.435, "dopants": {"Ga": {"effective_coordination_number": 4.04, "oxygen_bond_angstrom": 1.862, "share_of_its_oxygens_on_Si": 0.58, "share_of_its_oxygens_on_Hf": 0.46}, "Tl": {"effective_coordination_number": 4.88, "oxygen_bond_angstrom": 2.809, "share_of_its_oxygens_on_Si": 0.58, "share_of_its_oxygens_on_Hf": 0.42}}, "Si_O_Si_bridges": 40, "oxygens_on_one_Si": 16, "O_O_bonds": 0}, "structure_from_the_learned_potentials": {"cell_angstrom": [10.5, 10.5, 29.0], "elements": "O Si O O O Si Si Si Si O O Si O O O O Si O O O O O O Si O Si O O O O O Si O O O O Si O O Si O O Si O Si Si O O O Si Si Si Si O Si Si O Si O O O Si Si O O O O O O O O O O Hf O O O Hf Hf Hf O O O Hf O O O O Hf Hf Hf Hf O Hf Hf O O O O O Hf Hf O O O Hf Hf Hf O O O O O O O Hf O O O O O O O Hf O O Hf Hf Hf O O Hf O O O O Hf O O O O O O Hf Ga O Tl Tl Ga Ga O O O Ga O O Ga O Ga O O O", "tags": "100111011111110000011000110101110111101010111000010100011101000001110001222211122121211111112122112221212221222211121112211212122111221122112212111111111111111111", "positions_angstrom": [[5.457, 9.873, 16.121], [4.524, 10.298, 5.925], [1.972, 4.996, 6.471], [7.476, 8.785, 10.779], [2.579, 5.152, 11.754], [9.377, 5.378, 11.269], [3.104, 3.962, 7.041], [0.185, 5.973, 13.897], [7.819, 9.527, 13.826], [0.939, 8.798, 10.134], [5.753, 7.006, 11.502], [2.274, 9.324, 10.898], [0.068, 4.282, 11.204], [7.865, 4.888, 10.899], [4.598, 0.019, 7.563], [3.506, 0.895, 5.262], [0.924, 6.164, 6.936], [7.426, 4.479, 6.318], [9.435, 8.549, 8.635], [10.3, 6.193, 15.446], [8.472, 9.328, 15.278], [1.912, 10.171, 6.867], [0.801, 6.593, 8.505], [9.848, 1.529, 6.269], [8.272, 6.776, 17.176], [5.795, 7.073, 13.12], [3.828, 8.836, 5.701], [7.007, 0.959, 11.637], [4.62, 3.964, 6.374], [0.146, 2.066, 18.325], [9.292, 5.738, 12.965], [0.036, 7.668, 9.438], [3.237, 8.404, 8.219], [5.538, 2.539, 13.378], [6.912, 6.623, 9.228], [4.25, 7.106, 13.656], [4.464, 2.511, 14.587], [7.57, 10.186, 7.518], [6.483, 5.787, 13.797], [2.565, 8.672, 6.745], [1.797, 10.041, 12.251], [9.697, 3.078, 6.676], [6.946, 1.803, 13.033], [3.508, 1.165, 14.349], [6.337, 7.795, 10.206], [2.15, 1.126, 6.145], [9.974, 0.565, 7.582], [9.91, 5.659, 6.552], [6.497, 2.114, 6.905], [1.47, 4.066, 12.017], [7.138, 0.727, 6.335], [8.024, 10.242, 11.17], [8.919, 4.444, 7.024], [8.658, 4.427, 8.642], [4.135, 9.626, 8.848], [7.284, 5.033, 9.319], [5.114, 2.192, 16.059], [9.159, 5.604, 16.499], [6.092, 4.233, 8.52], [5.4, 8.858, 9.474], [2.488, 2.455, 7.041], [8.942, 10.105, 8.4], [6.124, 3.7, 6.977], [1.508, 7.546, 6.262], [8.492, 1.073, 5.49], [7.106, 0.555, 14.153], [8.819, 0.28, 9.889], [9.776, 6.766, 10.582], [3.309, 4.565, 8.506], [6.03, 0.002, 5.389], [0.724, 1.404, 5.412], [1.995, 2.589, 12.204], [3.6, 2.735, 21.92], [5.35, 3.851, 22.202], [0.103, 5.262, 21.72], [5.343, 5.222, 23.67], [5.48, 6.48, 19.172], [7.026, 0.07, 19.631], [8.674, 2.733, 18.199], [7.103, 1.268, 23.311], [7.1, 0.012, 21.729], [8.928, 9.393, 20.066], [1.849, 10.472, 23.683], [7.295, 0.146, 16.337], [7.097, 7.986, 21.912], [7.567, 9.393, 17.948], [1.792, 9.395, 20.119], [9.903, 4.72, 17.707], [3.768, 5.547, 19.6], [3.656, 0.042, 19.634], [2.051, 2.841, 18.527], [3.693, 0.217, 16.313], [3.588, 5.262, 21.72], [0.418, 0.921, 16.359], [8.853, 3.85, 22.204], [8.846, 5.225, 23.671], [3.257, 9.39, 17.936], [5.314, 1.384, 19.781], [8.855, 10.473, 23.681], [5.35, 10.473, 23.684], [5.347, 9.103, 22.212], [5.326, 2.767, 18.306], [3.597, 0.011, 21.727], [1.875, 10.18, 15.786], [0.102, 2.735, 21.922], [3.593, 6.513, 23.305], [1.85, 3.853, 22.208], [0.079, 0.419, 19.698], [0.102, 0.013, 21.724], [0.096, 7.987, 21.915], [5.354, 2.415, 23.731], [1.842, 7.666, 23.735], [7.015, 3.997, 18.1], [6.666, 8.422, 13.543], [5.358, 9.389, 20.081], [3.601, 1.266, 23.311], [8.046, 2.958, 13.179], [2.453, 6.792, 18.964], [8.344, 4.528, 15.624], [1.853, 2.415, 23.738], [5.348, 7.663, 23.733], [8.944, 1.487, 16.458], [0.089, 7.399, 18.485], [7.095, 6.516, 23.3], [0.338, 9.989, 17.936], [7.093, 5.261, 21.716], [7.053, 5.36, 19.633], [8.848, 9.103, 22.208], [0.102, 1.264, 23.311], [1.977, 1.408, 19.919], [5.382, 4.036, 20.092], [10.407, 5.61, 19.573], [7.104, 2.736, 21.917], [8.843, 7.665, 23.732], [8.698, 1.398, 19.719], [1.663, 4.301, 19.906], [1.846, 9.103, 22.208], [3.596, 7.986, 21.921], [3.452, 3.776, 14.601], [3.69, 4.098, 18.147], [1.847, 5.223, 23.682], [8.851, 2.416, 23.738], [8.611, 6.644, 19.81], [0.096, 6.517, 23.305], [1.724, 3.188, 14.769], [3.592, 1.45, 17.978], [2.86, 6.719, 15.759], [5.918, 7.289, 16.597], [1.95, 1.014, 13.151], [1.667, 8.447, 18.499], [6.925, 1.434, 17.934], [0.867, 4.456, 13.685], [1.619, 2.643, 16.518], [2.86, 6.805, 12.419], [3.205, 10.332, 9.974], [1.264, 7.035, 13.436], [8.849, 8.108, 18.571], [8.799, 9.861, 12.582], [7.809, 4.602, 13.882], [3.182, 8.052, 11.215], [8.933, 4.098, 19.993], [0.704, 1.651, 14.381]]}, "structure_after_r2SCAN": {"cell_angstrom": [10.5, 10.5, 29.0], "elements": "O Si O O O Si Si Si Si O O Si O O O O Si O O O O O O Si O Si O O O O O Si O O O O Si O O Si O O Si O Si Si O O O Si Si Si Si O Si Si O Si O O O Si Si O O O O O O O O O O Hf O O O Hf Hf Hf O O O Hf O O O O Hf Hf Hf Hf O Hf Hf O O O O O Hf Hf O O O Hf Hf Hf O O O O O O O Hf O O O O O O O Hf O O Hf Hf Hf O O Hf O O O O Hf O O O O O O Hf Ga O Tl Tl Ga Ga O O O Ga O O Ga O Ga O O O", "tags": "100111011111110000011000110101110111101010111000010100011101000001110001222211122121211111112122112221212221222211121112211212122111221122112212111111111111111111", "positions_angstrom": [[5.01, 9.577, 16.054], [4.524, 10.298, 5.925], [1.972, 4.996, 6.471], [7.514, 8.714, 10.778], [2.681, 4.914, 11.992], [9.385, 5.346, 11.239], [3.104, 3.962, 7.041], [0.11, 5.756, 13.915], [7.771, 9.544, 13.828], [0.906, 8.823, 10.092], [5.73, 7.055, 11.502], [2.285, 9.165, 10.868], [0.111, 4.281, 11.188], [7.868, 4.855, 10.892], [4.598, 0.019, 7.563], [3.506, 0.895, 5.262], [0.924, 6.164, 6.936], [7.426, 4.479, 6.318], [9.435, 8.549, 8.635], [10.241, 5.884, 15.481], [8.511, 9.628, 15.28], [1.912, 10.171, 6.867], [0.801, 6.593, 8.505], [9.848, 1.529, 6.269], [8.143, 6.72, 16.896], [5.746, 7.05, 13.107], [3.828, 8.836, 5.701], [6.758, 0.791, 11.561], [4.62, 3.964, 6.374], [-0.371, 1.753, 18.367], [9.231, 5.593, 12.957], [0.026, 7.654, 9.426], [3.237, 8.404, 8.219], [5.115, 2.229, 13.284], [6.924, 6.605, 9.235], [4.199, 7.137, 13.639], [4.19, 2.165, 14.618], [7.57, 10.186, 7.518], [6.314, 5.678, 13.717], [2.565, 8.672, 6.745], [1.871, 9.741, 12.321], [9.697, 3.078, 6.676], [6.591, 1.644, 12.936], [3.124, 0.898, 14.447], [6.334, 7.78, 10.183], [2.15, 1.126, 6.145], [9.974, 0.565, 7.582], [9.91, 5.659, 6.552], [6.497, 2.114, 6.905], [1.453, 3.918, 12.049], [7.138, 0.727, 6.335], [7.937, 10.213, 11.132], [8.919, 4.444, 7.024], [8.658, 4.427, 8.642], [4.135, 9.626, 8.848], [7.276, 5.011, 9.307], [5.045, 1.853, 15.99], [8.936, 5.403, 16.398], [6.092, 4.233, 8.52], [5.418, 8.873, 9.473], [2.488, 2.455, 7.041], [8.942, 10.105, 8.4], [6.124, 3.7, 6.977], [1.508, 7.546, 6.262], [8.492, 1.073, 5.49], [6.782, 0.414, 14.088], [8.769, 0.287, 9.894], [9.795, 6.756, 10.609], [3.309, 4.565, 8.506], [6.03, 0.002, 5.389], [0.724, 1.404, 5.412], [1.822, 2.385, 12.244], [3.077, 2.417, 21.887], [4.827, 3.534, 22.168], [-0.42, 4.944, 21.686], [4.82, 4.904, 23.637], [4.938, 6.143, 19.161], [6.554, -0.266, 19.577], [8.201, 2.46, 18.232], [6.58, 0.951, 23.278], [6.578, -0.306, 21.696], [8.394, 9.051, 20.023], [1.326, 10.154, 23.65], [6.732, 0.12, 16.268], [6.574, 7.668, 21.879], [7.129, 9.193, 17.816], [1.29, 9.064, 20.086], [9.449, 4.467, 17.697], [3.227, 5.193, 19.541], [3.172, -0.26, 19.592], [1.531, 2.502, 18.43], [3.157, -0.223, 16.279], [3.065, 4.944, 21.687], [-0.24, 0.48, 16.155], [8.331, 3.532, 22.171], [8.324, 4.907, 23.638], [2.762, 9.073, 17.923], [4.779, 1.062, 19.736], [8.332, 10.155, 23.648], [4.828, 10.155, 23.651], [4.825, 8.785, 22.178], [4.841, 2.468, 18.279], [3.074, -0.307, 21.694], [1.337, 9.834, 15.745], [-0.42, 2.417, 21.889], [3.071, 6.196, 23.272], [1.328, 3.535, 22.175], [-0.424, 0.096, 19.643], [-0.421, -0.305, 21.69], [-0.427, 7.669, 21.882], [4.831, 2.097, 23.698], [1.32, 7.348, 23.702], [6.517, 3.729, 18.052], [6.763, 8.279, 13.664], [4.86, 9.072, 20.049], [3.078, 0.948, 23.278], [7.656, 2.822, 13.065], [2.083, 6.491, 18.768], [8.121, 4.391, 15.472], [1.33, 2.097, 23.705], [4.825, 7.345, 23.7], [8.413, 1.429, 16.466], [-0.341, 7.097, 18.657], [6.572, 6.198, 23.267], [-0.251, 9.64, 17.884], [6.57, 4.943, 21.682], [6.499, 5.051, 19.609], [8.325, 8.785, 22.174], [-0.421, 0.946, 23.278], [1.517, 1.072, 19.828], [4.852, 3.691, 20.059], [9.87, 5.288, 19.558], [6.581, 2.418, 21.884], [8.321, 7.347, 23.699], [8.202, 1.067, 19.735], [1.162, 3.996, 19.841], [1.323, 8.785, 22.175], [3.073, 7.668, 21.888], [3.16, 3.405, 14.826], [3.191, 3.765, 18.071], [1.324, 4.905, 23.649], [8.328, 2.098, 23.705], [8.028, 6.337, 19.59], [-0.427, 6.199, 23.272], [1.381, 2.832, 14.787], [3.134, 1.151, 17.818], [2.894, 5.958, 15.675], [5.667, 7.106, 16.553], [1.631, 0.779, 13.083], [1.204, 8.11, 18.467], [6.454, 1.158, 17.995], [0.763, 4.232, 13.692], [0.978, 2.299, 16.479], [2.808, 6.677, 12.432], [3.231, 10.24, 10.05], [1.187, 6.816, 13.449], [8.444, 7.874, 18.428], [8.709, 9.945, 12.581], [7.612, 4.476, 13.742], [3.071, 7.789, 11.087], [8.403, 3.804, 19.995], [0.323, 1.341, 14.269]]}, "run_times": ["melt and quench of 2 cells with the learned potential PET-MAD, 64 runs (162 atoms): 3,101 to 7,456 s each on 4 vCPUs (AMD EPYC, Intel Xeon).", "r²SCAN relaxation, 126 runs (162 atoms): 112 to 1,014 s each on 16 vCPUs (AMD EPYC, Intel Xeon).", "HSE06 single point, 4 runs (162 atoms): 435 to 557 s each on 16 vCPUs (AMD EPYC)."]}